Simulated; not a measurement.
{"material": "Pd(001) on NbN(001) (rock salt structure)", "family": "metal films on conducting carbides and nitrides", "design": {"metal": "Pd(001)", "substrate": "NbN(001)"}, "interface": "Pd(001) on NbN(001) (rock salt structure)", "metal_structure": "fcc", "model": "A clean film on a clean face, at 0 K. It is strained to a common cell with at least six of its atoms to a layer, and never to a smaller one or a multiple of that, even where the two lattices match, so it usually meets the face at many different sites. The work of adhesion is the work to part them, or twice the metal's surface energy if that is less. The contact angle follows from it by the Young–Dupré equation.", "method": "r²SCAN+rVV10 with PAW at 450 eV, in the DFT code. The learned potential PET-MAD searched for the face's reconstruction and the film's placing, and DFT relaxed the lowest that it found, with the ceramic's lower half held and the film's outer layers rigid. There is no dipole correction. Each material's crystal and surface energy, and an insulator's band edges, were calculated once beforehand, and aren't among this design's timed runs.", "check_against_measurements": {"summary": "The work of adhesion was compared with published wetting, mostly read at second hand (Samsonov 1980, Xiao 1996, Nicholas 1998, Frage 2002, and others). Nearly all is of liquid drops, whose works were divided by 0.78, the median ratio of the liquids' measured tensions to the calculated surface energies. Only six pairs on these crystals were scored, too few for a verdict. Changes between Ag, Cu, Co and Ni on TiN were 0.89 J/m² off, against 1.68 for predicting none. The one change of substrate was 2.7 J/m² off, against a single doubtful angle for Co on ZrN, so the least change is supported only for a change of metal. On TiN and TiC, Ag, Cu, Co and Sn came out 0.5 to 1.2 J/m² too high. Pairs that reacted in the laboratory or were disputed were left out, though some are allowed here, such as Co on TiC. The angle was not scored, and the height is unchecked. Those six are all on the rock salt structure. Two that were found later, Cu on Mo₂C and Ag on Ti₂SnC, were missed by 0.1 and 0.2 J/m². The second was calculated to wet fully, so its value is just twice silver's surface energy. The other structures are unchecked, as are films of Sb, Bi and compounds.", "properties": {"work of adhesion": {"bar": "missed, with an error in a change of 1.30 J/m² where at most 0.45 was allowed, on 4 independent changes where 8 were needed", "least_change_taken_as_resolved": "1.5 J/m²"}}}, "work_of_adhesion_J_per_m2": 2.94, "work_to_part_J_per_m2": 2.94, "work_to_part_before_sides_relax_J_per_m2": 4.63, "work_to_part_by_PET_MAD_J_per_m2": 2.31, "contact_angle_degrees": 66, "metal_surface_energy_J_per_m2": 2.1, "ceramic_surface_energy_mean_of_both_faces_J_per_m2": 1.52, "first_layer_above_highest_ceramic_atom_angstrom": 1.99, "first_layer_to_nearest_ceramic_atom": {"Pd–N": {"least_angstrom": 2.22, "mean_angstrom": 2.84}, "Pd–Nb": {"least_angstrom": 2.52, "mean_angstrom": 2.67}}, "area_angstrom2": 96.9, "film_principal_strains": [-0.0077, -0.0077], "angle_as_laid_between_film_shortest_in_plane_bond_and_face_shortest_repeat_degrees": 37.9, "k_mesh": [3, 3, 1], "structure_relaxed_by_PET_MAD": {"cell_angstrom": [[3.113, 9.34, 0.0], [-9.34, 3.113, 0.0], [0.0, 0.0, 26.224]], "elements": ["N", "N", "N", "N", "N", "N", "N", "N", "N", "N", "Nb", "Nb", "Nb", "Nb", "Nb", "Nb", "Nb", "Nb", "Nb", "Nb", "N", "N", "N", "N", "N", "N", "N", "N", "N", "N", "Nb", "Nb", "Nb", "Nb", "Nb", "Nb", "Nb", "Nb", "Nb", "Nb", "N", "N", "N", "N", "N", "N", "N", "N", "N", "N", "Nb", "Nb", "Nb", "Nb", "Nb", "Nb", "Nb", "Nb", "Nb", "Nb", "N", "N", "N", "N", "N", "N", "N", "N", "N", "N", "Nb", "Nb", "Nb", "Nb", "Nb", "Nb", "Nb", "Nb", "Nb", "Nb", "Pd", "Pd", "Pd", "Pd", "Pd", "Pd", "Pd", "Pd", "Pd", "Pd", "Pd", "Pd", "Pd", "Pd", "Pd", "Pd", "Pd", "Pd", "Pd", "Pd", "Pd", "Pd", "Pd", "Pd", "Pd", "Pd", "Pd", "Pd", "Pd", "Pd", "Pd", "Pd", "Pd", "Pd", "Pd", "Pd", "Pd", "Pd", "Pd", "Pd", "Pd", "Pd", "Pd", "Pd", "Pd", "Pd", "Pd", "Pd", "Pd", "Pd", "Pd", "Pd"], "positions_angstrom": [[-4.687, 4.677, 5.5], [-4.687, 7.791, 5.5], [-4.687, 10.904, 5.5], [-1.573, 4.677, 5.5], [-1.573, 7.791, 5.5], [-4.687, 1.564, 5.5], [-7.8, 4.677, 5.5], [1.54, 4.677, 5.5], [1.54, 7.791, 5.5], [-1.574, 1.564, 5.5], [-6.245, 3.12, 5.794], [-6.245, 6.233, 5.794], [-6.245, 9.346, 5.794], [-3.132, 3.12, 5.794], [-3.132, 6.233, 5.794], [-3.132, 9.346, 5.794], [-0.018, 0.006, 5.794], [-0.018, 3.12, 5.794], [-0.018, 6.233, 5.794], [-0.018, 9.346, 5.794], [-6.227, 3.114, 7.846], [-6.227, 6.227, 7.846], [-6.227, 9.34, 7.846], [-3.113, 3.114, 7.846], [-3.113, 6.227, 7.846], [-3.114, 9.34, 7.846], [-0.0, 0.0, 7.846], [0.0, 3.114, 7.846], [0.0, 6.227, 7.846], [-0.0, 9.34, 7.846], [-4.67, 4.67, 7.847], [-4.67, 7.784, 7.847], [-4.67, 10.897, 7.847], [-1.557, 4.67, 7.847], [-1.557, 7.784, 7.847], [-4.67, 1.557, 7.847], [-7.784, 4.67, 7.847], [1.557, 4.67, 7.847], [1.557, 7.784, 7.847], [-1.557, 1.557, 7.847], [-4.766, 4.633, 10.157], [-4.618, 7.887, 10.135], [-4.78, 10.861, 10.154], [-1.495, 4.77, 10.186], [-1.641, 7.746, 10.135], [-4.617, 1.693, 10.142], [-7.748, 4.76, 10.184], [1.475, 4.62, 10.202], [1.59, 7.895, 10.154], [-1.65, 1.546, 10.171], [-6.347, 3.072, 10.021], [-6.177, 6.318, 10.034], [-6.342, 9.288, 10.011], [-3.048, 3.251, 10.032], [-3.201, 6.175, 10.009], [-3.051, 9.472, 9.99], [0.027, 0.125, 10.036], [-0.084, 3.072, 10.08], [0.073, 6.316, 10.028], [-0.112, 9.334, 10.019], [-6.282, 3.11, 12.139], [-6.212, 6.248, 12.146], [-6.261, 9.329, 12.132], [-3.112, 3.188, 12.141], [-3.132, 6.256, 12.134], [-3.135, 9.381, 12.178], [-9.364, 3.159, 12.144], [-0.044, 3.114, 12.166], [0.018, 6.292, 12.14], [-0.048, 9.374, 12.141], [-4.686, 4.688, 12.486], [-4.649, 7.792, 12.432], [-4.738, 10.874, 12.458], [-1.549, 4.774, 12.605], [-1.57, 7.846, 12.416], [-4.72, 1.605, 12.405], [-7.792, 4.641, 12.626], [-7.759, 7.781, 12.577], [1.535, 7.822, 12.481], [-1.645, 1.597, 12.65], [-5.969, 17.56, 14.777], [-8.508, 12.082, 14.734], [-10.712, 10.35, 14.79], [-8.06, 15.852, 14.8], [-10.184, 14.224, 14.771], [-12.379, 12.56, 14.537], [-14.581, 10.872, 14.804], [-9.746, 18.006, 14.714], [-11.925, 16.415, 14.747], [-14.058, 14.76, 14.8], [-6.895, 9.919, 14.719], [-13.612, 18.579, 14.78], [-6.362, 13.764, 14.802], [-7.122, 8.027, 16.801], [-6.632, 11.822, 16.789], [-8.801, 10.155, 16.777], [-6.161, 15.666, 16.824], [-8.321, 13.962, 16.812], [-10.49, 12.3, 16.74], [-12.631, 10.649, 16.745], [-7.861, 17.818, 16.806], [-10.0, 16.132, 16.782], [-12.137, 14.44, 16.744], [-14.278, 12.795, 16.748], [-11.666, 18.305, 16.784], [-13.801, 16.623, 16.816], [-5.922, 17.577, 18.778], [-8.556, 12.069, 18.778], [-10.712, 10.392, 18.778], [-8.078, 15.901, 18.778], [-10.233, 14.224, 18.778], [-12.388, 12.548, 18.778], [-14.544, 10.871, 18.778], [-9.754, 18.056, 18.778], [-11.909, 16.38, 18.778], [-14.065, 14.703, 18.778], [-6.88, 9.913, 18.778], [-13.586, 18.535, 18.778], [-6.401, 13.745, 18.778], [-7.12, 7.997, 20.724], [-6.64, 11.829, 20.724], [-8.796, 10.153, 20.724], [-6.162, 15.661, 20.724], [-8.317, 13.985, 20.724], [-10.472, 12.308, 20.724], [-12.628, 10.632, 20.724], [-7.838, 17.817, 20.724], [-9.994, 16.14, 20.724], [-12.149, 14.464, 20.724], [-14.304, 12.787, 20.724], [-11.67, 18.296, 20.724], [-13.825, 16.619, 20.724]]}, "structure_relaxed_by_DFT": {"cell_angstrom": [[3.113, 9.34, 0.0], [-9.34, 3.113, 0.0], [0.0, 0.0, 26.224]], "elements": ["N", "N", "N", "N", "N", "N", "N", "N", "N", "N", "Nb", "Nb", "Nb", "Nb", "Nb", "Nb", "Nb", "Nb", "Nb", "Nb", "N", "N", "N", "N", "N", "N", "N", "N", "N", "N", "Nb", "Nb", "Nb", "Nb", "Nb", "Nb", "Nb", "Nb", "Nb", "Nb", "N", "N", "N", "N", "N", "N", "N", "N", "N", "N", "Nb", "Nb", "Nb", "Nb", "Nb", "Nb", "Nb", "Nb", "Nb", "Nb", "N", "N", "N", "N", "N", "N", "N", "N", "N", "N", "Nb", "Nb", "Nb", "Nb", "Nb", "Nb", "Nb", "Nb", "Nb", "Nb", "Pd", "Pd", "Pd", "Pd", "Pd", "Pd", "Pd", "Pd", "Pd", "Pd", "Pd", "Pd", "Pd", "Pd", "Pd", "Pd", "Pd", "Pd", "Pd", "Pd", "Pd", "Pd", "Pd", "Pd", "Pd", "Pd", "Pd", "Pd", "Pd", "Pd", "Pd", "Pd", "Pd", "Pd", "Pd", "Pd", "Pd", "Pd", "Pd", "Pd", "Pd", "Pd", "Pd", "Pd", "Pd", "Pd", "Pd", "Pd", "Pd", "Pd", "Pd", "Pd"], "positions_angstrom": [[-4.687, 4.677, 5.5], [-4.687, 7.791, 5.5], [-4.687, 10.904, 5.5], [-1.573, 4.677, 5.5], [-1.573, 7.791, 5.5], [-4.687, 1.564, 5.5], [-7.8, 4.677, 5.5], [1.54, 4.677, 5.5], [1.54, 7.791, 5.5], [-1.574, 1.564, 5.5], [-6.245, 3.12, 5.794], [-6.245, 6.233, 5.794], [-6.245, 9.346, 5.794], [-3.132, 3.12, 5.794], [-3.132, 6.233, 5.794], [-3.132, 9.346, 5.794], [-0.018, 0.006, 5.794], [-0.018, 3.12, 5.794], [-0.018, 6.233, 5.794], [-0.018, 9.346, 5.794], [-6.227, 3.114, 7.846], [-6.227, 6.227, 7.846], [-6.227, 9.34, 7.846], [-3.113, 3.114, 7.846], [-3.113, 6.227, 7.846], [-3.114, 9.34, 7.846], [0.0, 0.0, 7.846], [0.0, 3.114, 7.846], [0.0, 6.227, 7.846], [0.0, 9.34, 7.846], [-4.67, 4.67, 7.847], [-4.67, 7.784, 7.847], [-4.67, 10.897, 7.847], [-1.557, 4.67, 7.847], [-1.557, 7.784, 7.847], [-4.67, 1.557, 7.847], [-7.784, 4.67, 7.847], [1.557, 4.67, 7.847], [1.557, 7.784, 7.847], [-1.557, 1.557, 7.847], [-4.751, 4.516, 10.032], [-4.64, 7.871, 10.069], [-4.706, 10.759, 10.139], [-1.506, 4.694, 10.108], [-1.57, 7.625, 10.048], [-4.703, 1.704, 10.072], [-7.76, 4.753, 10.146], [1.591, 4.584, 10.14], [1.548, 7.95, 10.027], [-1.57, 1.555, 10.095], [-6.442, 3.086, 10.052], [-6.068, 6.206, 10.124], [-6.384, 9.36, 10.081], [-3.085, 3.187, 10.093], [-3.223, 6.13, 10.097], [-2.95, 9.327, 10.145], [0.078, 0.03, 10.072], [0.011, 3.099, 10.075], [0.152, 6.244, 10.093], [-0.17, 9.358, 10.105], [-6.298, 3.102, 12.148], [-6.326, 6.192, 12.2], [-6.244, 9.257, 12.177], [-2.994, 3.147, 12.135], [-3.009, 6.208, 12.214], [-3.142, 9.298, 12.355], [-9.35, 3.219, 12.123], [-0.0, 3.118, 12.144], [0.021, 6.13, 12.169], [0.058, 9.434, 12.245], [-4.674, 4.726, 12.225], [-4.682, 7.668, 12.292], [-4.673, 10.858, 12.393], [-1.539, 4.745, 12.724], [-1.493, 7.84, 12.26], [-4.68, 1.494, 12.284], [-7.757, 4.603, 12.752], [-7.716, 7.779, 12.719], [1.508, 7.775, 12.211], [-1.596, 1.572, 12.747], [-5.986, 17.602, 14.833], [-8.523, 12.152, 14.684], [-10.698, 10.439, 14.756], [-8.06, 15.898, 14.865], [-10.209, 14.326, 14.742], [-12.432, 12.656, 14.564], [-14.574, 10.886, 14.765], [-9.72, 18.067, 14.654], [-11.956, 16.472, 14.685], [-14.13, 14.826, 14.768], [-6.907, 9.925, 14.636], [-13.636, 18.62, 14.846], [-6.383, 13.832, 14.863], [-7.117, 8.087, 16.788], [-6.667, 11.855, 16.756], [-8.799, 10.226, 16.741], [-6.173, 15.723, 16.845], [-8.355, 14.009, 16.804], [-10.511, 12.364, 16.709], [-12.649, 10.71, 16.712], [-7.882, 17.895, 16.792], [-10.031, 16.209, 16.751], [-12.156, 14.504, 16.713], [-14.303, 12.855, 16.719], [-11.659, 18.345, 16.749], [-13.812, 16.661, 16.808], [-5.937, 17.635, 18.747], [-8.572, 12.126, 18.747], [-10.727, 10.45, 18.747], [-8.092, 15.958, 18.747], [-10.248, 14.282, 18.747], [-12.403, 12.605, 18.747], [-14.559, 10.929, 18.747], [-9.769, 18.114, 18.747], [-11.924, 16.437, 18.747], [-14.08, 14.761, 18.747], [-6.895, 9.971, 18.747], [-13.601, 18.593, 18.747], [-6.416, 13.803, 18.747], [-7.134, 8.055, 20.693], [-6.656, 11.887, 20.693], [-8.811, 10.21, 20.693], [-6.176, 15.719, 20.693], [-8.332, 14.042, 20.693], [-10.488, 12.366, 20.693], [-12.643, 10.689, 20.693], [-7.853, 17.874, 20.693], [-10.008, 16.198, 20.693], [-12.164, 14.521, 20.693], [-14.319, 12.845, 20.693], [-11.685, 18.353, 20.693], [-13.84, 16.677, 20.693]]}, "notes_on_the_results": {"warnings": ["The ceramic's highest atom, from which the height is taken, is one Nb that stands 0.34 Å higher than the top of the bare face. It needn't have risen alone."]}, "run_times": ["search of a film's placings with PET-MAD (132 atoms): 161 s on 16 vCPUs (AMD EPYC).", "r²SCAN+rVV10 relaxation of a slab, 6 runs (52 to 132 atoms): 37 to 1,840 s each on 16 vCPUs (AMD EPYC, Intel Xeon)."]}